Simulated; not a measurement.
{"formula": "MnTiTe3", "space_group": "R-3", "property": "magnetocrystalline anisotropy and orbital moments", "method": {"name": "r²SCAN with spin–orbit coupling, in the projected form, by second variation, summed by tetrahedra", "program": "dft", "known_error": "On 20 ferromagnetic metals in our tests, given their measured structures and orders, it had the measured easy direction for 16 and the anisotropy constant within a factor of two for 10, but another order can reverse its sign. r²SCAN has no unique form for spins that can tilt. On 60 random magnets with small cells, in the DFT code but with smearing, older PAW data and coarser k-meshes, the spin–orbit part in its multicollinear form, which we trust less, differed from the projected form's by a median of 21%, and had the other sign for 6. In the projected form, second variation came within 10% of self-consistent runs for 56 of the 58 of those that had both."}, "notes": ["These values belong to the calculated collinear order, which may well not be the real one, and another order would have others.", "The anisotropy is for 0 K, and includes the dipolar energy. We haven't tested the orbital moments against measurements.", "The remaining notes are on the crystal's structure and ground state.", "r²SCAN+rVV10 can give a metal moments that are too large, or that the real one lacks, and can choose the wrong order."], "caution": "Some of these results are doubtful; see the notes after them.", "values": {"anisotropy_constant_MJ_per_m3": 0.082, "anisotropy_energy_meV_per_magnetic_atom": 0.067, "easy_axis": "c", "direction_is_clear_of_the_k_point_error": false, "orbital_moments_μB": {"spins along c": {"Mn": 0.032, "Ti": -0.012}, "spins along a": {"Mn": 0.037, "Ti": -0.002}}}, "structure": {"cell": {"a": 6.951, "c": 18.878}, "sites": [["Mn", "6c", 0, 0, 0.1602], ["Ti", "6c", 0, 0, 0.3315], ["Te", "18f", 0.0088, 0.3333, 0.2508]], "relaxed_in": "r²SCAN+rVV10", "starting_structure": "a calculated one from the Alexandria database"}, "ground_state": {"method": "r²SCAN+rVV10", "program": "dft", "energy_above_hull_meV_per_atom": 66, "magnetic_order": "antiferromagnetic"}, "notes_on_the_results": {"notes": ["In the calculated order, spins are opposed in all of the Mn–Mn pairs at 4.02 Å. The real crystal's pattern can be another.", "Spin–orbit coupling is added to the collinear state by second variation. In r²SCAN the spin moments within atomic spheres are Mn ±4.22, Ti ±0.07 μB.", "The easy axis comes out as c. Spins at right angles to it, along a, cost 0.067 meV per magnetic atom more, so K = 0.082 MJ/m³, to within about 0.047 from the k-points and how they are summed. K is too near its error, so which direction is easier isn't settled.", "In meV per magnetic atom, the energy along a less that along c is made of +0.022 from spin–orbit coupling in second variation with smearing, +0.023 from removing the smearing and +0.022 from the dipolar fields between the atoms (without a sample's shape). Half the change in each element's spin–orbit energy is Mn −0.077, Ti +0.007, Te +0.109. That splits what two elements cause together equally between them, and would add up to the first part if second order were exact. The shares leave out what removing the smearing adds, so they are at best a rough guide to which element causes the anisotropy.", "Orbital moments are means over a site's atoms, projected on orthogonalised (Löwdin) atomic orbitals, in second variation, and positive where parallel to the atom's spin.", "The elements' parts nearly cancel, so second variation may be far off a self-consistent result.", "The dipolar part is summed over the spin density of the run without spin–orbit coupling. It leaves out each atom's field on itself, taking an atom to be all the points that lie nearest to it.", "In its projected form, r²SCAN sees the spin density only along the direction that is being tested, so a tilt of the spins away from that direction has no exchange field.", "By the DFT code's own check, second variation's spin–orbit part may be off even in sign, through terms of higher order in the coupling or too coarse a k-mesh.", "The finest k-mesh has 1,568 points. The directions' energies are summed on it by tetrahedra, which have no smearing but converge more slowly with the k-mesh. The density, the spin and orbital moments and the elements' shares have a Gaussian smearing of 0.1 eV. The PAW data and the cutoff, of 528 eV, are the defaults of the DFT code.", "The remaining notes are on the crystal's structure and ground state.", "The Mn and Ti ions lie on a symmetry axis and, by a rough count from the net moment, may have their d level partly filled, and no run started from a Jahn–Teller distortion that alternates from ion to ion. So r²SCAN+rVV10 could have missed a gap that needs such a distortion, or an order of the orbitals or charges.", "The ground state's bands, in r²SCAN+rVV10, touch or overlap only slightly, and that functional can close a real gap."]}, "run_times": {"this_property": ["r²SCAN single point (10 atoms, 196 k-points, spin-polarised): 25 s on 8 vCPUs (Intel Xeon).", "NumPy and SciPy, dipolar sum over the spin density: 4 s on 8 vCPUs (Intel Xeon).", "r²SCAN single point with force-theorem magnetic anisotropy, continued from the converged state (10 atoms, 196 k-points, 1,568-point k-mesh for the non-self-consistent bands, spin-polarised): 3.7 min on 8 vCPUs (Intel Xeon).", "Together these used 33 vCPU-minutes."]}}